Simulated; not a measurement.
{"formula": "Ag2MgSiTe4", "space_group": "I-42m", "property": "point defect", "of": {"defect": "Al on Mg's site"}, "method": {"name": "DD-RSH-CAM supercell at one k-point, with the atoms held where r²SCAN+rVV10 left them after a search in PBEsol, and corrected for its size", "program": "VASP 6.6.1, with our DFT code for the band gap and the permittivities, and pydefect 0.10.1 for the correction", "known_error": "Seventeen donors' levels were 0.19 eV from measured ones on average, but the six deeper than 0.1 eV were 0.4 off and the worst 1.7."}, "notes": ["Charges from +1 to −3 were calculated, in a supercell of 48 atoms whose images lie 11.7 Å apart. There, at one mean-value k-point, away from Γ, VASP relaxed 20 defect structures with PBEsol, and then, with r²SCAN+rVV10, the best at each charge that the defect held. A relaxation stops, often at its first step in the second functional, once it is predicted to gain under 4 meV more in the first or 8 meV in the second, and that gain is counted. One that runs out of steps may have up to 50 meV left. The size correction (after Kumagai and Oba) uses a static permittivity of 9.8 to 9.9 by axis.", "The remaining notes are on the crystal's structure and ground state.", "r²SCAN+rVV10 puts Cu's and Ag's filled d levels too high, so such a compound's gap is typically 0.6 to 1.1 eV too narrow, and can close.", "With spin–orbit coupling a gap in r²SCAN+rVV10 is usually too narrow, so it needn't be nearer the real one than the gap without."], "caution": "Some of these results are doubtful; see the notes after them.", "values": {"stable_charges": null, "transition_levels": null}, "structure": {"cell": {"a": 6.27, "c": 12.535}, "sites": [["Ag", "4d", 0, 0.5, 0.25], ["Mg", "2a", 0, 0, 0], ["Si", "2b", 0, 0, 0.5], ["Te", "8i", 0.2297, 0.2297, 0.3799]], "relaxed_in": "r²SCAN+rVV10", "starting_structure": "a calculated one, made by putting other elements into a structure from the Materials Project or the Crystallography Open Database and relaxing it with the learned potential PET-OMat"}, "ground_state": {"method": "r²SCAN+rVV10", "program": "our DFT code", "energy_above_hull_meV_per_atom": 30, "magnetic_order": "none"}, "notes_on_the_results": {"notes": ["VASP then ran DD-RSH-CAM on five of the defect's structures and on the perfect cell, with the atoms held. Those are the states that were stable in r²SCAN or might become so, and the hybrid hasn't tested any other charge. The valence-band top is the perfect cell's highest level, moved by r²SCAN's step from its k-point to the true top, and the gap of 1.7 eV is DD-RSH-CAM's by our DFT code. These values leave out spin–orbit coupling, which narrows the ground state's gap by 0.18 eV. DD-RSH-CAM's share of exact exchange falls from 100% at short range to 12% at long range, which is the inverse of the crystal's electronic permittivity, and is half way between at 0.4 Å.", "Its levels in DD-RSH-CAM aren't settled, since at a charge of 0 and −1 a carrier has a wide orbital, which in so small a cell gains up to 0.2 eV too much by exchange with itself.", "Counting from the valence-band top, the study from r²SCAN+rVV10's energies, in HSE06's gap of 1.4 eV, has (+1/0) at 1.21 eV. That puts (+1/0) 0.21 eV below HSE06's conduction-band bottom.", "These further numbers aren't settled. By DD-RSH-CAM's own states, at +1, 0, −1, −2 and −3, (+1/0) lies 0.39 eV below the conduction-band bottom, and (0/−1) lies 0.08 eV below the conduction-band bottom. The energy of an electron in a wide orbital depends on the cell. At its one k-point, the perfect crystal's lowest empty level lies 0.30 eV above the conduction-band bottom, and the electron gains up to 0.20 eV by exchange with itself."]}, "run_times": {"this_property": ["Our DFT code, r²SCAN DFPT permittivity and Born charges with their ground state (8 atoms, 5×5×5 k-mesh, further k-points of its own for the field's response): 1.8 min on 4 vCPUs (Intel Xeon 6975P-C).", "Our DFT code, RPA@r²SCAN dielectric matrix at one q-point with its ground state (8 atoms, 4 k-points, 1,028 empty bands, 150 eV screening cutoff): 34 s on 16 vCPUs (AMD EPYC).", "Our DFT code, DD-RSH-CAM single point (8 atoms, 75 k-points): 72 s on 16 vCPUs (AMD EPYC).", "Our DFT code, DD-RSH-CAM's screened stand-in single point with band energies (8 atoms, 75 k-points, bands at 2 k-points): 1.8 min on 16 vCPUs (AMD EPYC).", "Our DFT code, r²SCAN single point, 2 runs (8 atoms): 10 s (36 k-points) and 12 s (147 k-points) on 4 vCPUs (AMD EPYC).", "Our DFT code, r²SCAN single point with band energies, 2 runs (8 atoms, 36 k-points): 12 s (bands at 17 k-points) and 16 s (bands at 39 k-points) on 4 vCPUs (AMD EPYC).", "Our DFT code, HSE06 single point with band energies (8 atoms, 75 k-points, bands at 3 k-points): 78 s on 16 vCPUs (AMD EPYC).", "Our DFT code, r²SCAN single point with band energies (8 atoms, 75 k-points, bands at 4 k-points): 12 s on 4 vCPUs (Intel Xeon Platinum 8488C).", "Our DFT code, r²SCAN DFPT Γ-point phonons, permittivity and Born charges with their ground state (8 atoms, 5×5×5 k-mesh, 7×7×7 k-mesh for the density and further k-points of its own for the field's response): 4.6 min on 4 vCPUs (Intel Xeon 6975P-C).", "pydefect, finite-size charge corrections, 30 runs: 2 to 3 s each on 4 vCPUs (AMD EPYC), summing to 69 s.", "Its runs, timed or not, include those on the perfect crystal, and the semilocal search for the defect's structures."]}}